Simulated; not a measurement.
{"formula": "TiNb2Al2", "space_group": "P4/mbm", "property": "electric field gradients and quadrupole couplings", "method": {"name": "r²SCAN", "program": "dft", "known_error": "In our tests on 74 crystals, 83 quadrupole couplings of various elements lay typically 10% from the measured ones, and within 25% four times in five, though small ones can be far off."}, "notes": ["The gradients are for atoms at rest. Vzz is the tensor's principal value of largest size. A coupling is the size of eQVzz/h, for the isotope's tabulated quadrupole moment Q (Stone, IAEA, INDC(NDS)-0833, 2021)."], "caution": "Some of these results are doubtful; see the notes after them.", "structure": {"cell": {"a": 7.009, "c": 3.461}, "sites": [["Ti", "2a", 0, 0, 0], ["Nb", "4h", 0.1733, 0.6733, 0.5], ["Al", "4g", 0.3737, 0.8737, 0]], "relaxed_in": "r²SCAN", "starting_structure": "a calculated one from the Alexandria database"}, "values": {"sites": {"Ti": {"Vzz_1e21_V_per_m2": 1.52, "asymmetry": 0.0, "isotope": "49Ti", "quadrupole_coupling_size_MHz": 9.1, "highest_NQR_line_MHz": 1.95}, "Nb": {"Vzz_1e21_V_per_m2": -4.24, "asymmetry": 0.66, "isotope": "93Nb", "quadrupole_coupling_size_MHz": 32.8, "highest_NQR_line_MHz": 5.27}, "Al": {"Vzz_1e21_V_per_m2": 0.6, "asymmetry": 0.17, "Vzz_axis": "along c", "isotope": "27Al", "quadrupole_coupling_size_MHz": 2.14, "highest_NQR_line_MHz": 0.638}}}, "ground_state": {"method": "r²SCAN", "program": "dft", "energy_above_hull_meV_per_atom": 65, "magnetic_order": "none"}, "notes_on_the_results": {"notes": ["By Löwdin's projections, Al's p orbital along the axis of Vzz holds 0.80 electrons, and the two across it 0.83 each on average. These counts move charge from anions to cations, so they compare only between sites with like neighbours, and to about 0.03 electron. In our tests an imbalance of under 0.2 electron followed the gradient poorly.", "At Ti and Nb, a coarser mesh of k-points may change the gradient by up to a quarter, or by 0.04 × 10²¹ V/m² where it is small."]}, "run_times": {"this_property": ["r²SCAN single point with electric field gradients (10 atoms, 2,352 k-points): 9 s on 16 vCPUs (AMD EPYC).", "r²SCAN single point with electric field gradients (10 atoms, 1,078 k-points): 12 s on 4 vCPUs (AMD EPYC).", "r²SCAN single point (10 atoms, 504 k-points): 9 s on 4 vCPUs (AMD EPYC).", "Together these used 3.8 vCPU-minutes."]}}